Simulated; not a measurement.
{"formula": "Np2Zr2O5Se2", "space_group": "I4/mmm", "property": "relaxed structure and formation energy", "method": {"name": "r²SCAN", "program": "dft", "known_error": "On compounds of Pa to Cm in our tests, with or without rVV10, it missed over 50 measured formation enthalpies by 0.07 to 0.08 eV per atom and 147 volumes by 2.2% on average."}, "notes": ["A learned potential took the relaxation's first steps, and DFT finished it. No distortion of lower symmetry was looked for, except any that an order of spins or orbitals brings, so the crystal may be unstable against one.", "The values with spin–orbit coupling rest on a further run, with no atom moved and the spins started along c. All the others leave it out. With Pa to Cm we haven't tested the coupling's effect on the formation energy against measurement, and it can differ much between functionals and between programs.", "The hull is built from a list of measured and predicted phases of these elements, in the same method. Most of those were relaxed by a learned potential and then loosely by DFT, which in a few left the potential's cell as it was.", "In our tests the cohesive energies of 22 transition metals missed by 0.4 eV per atom on average, and a compound carries its elements' errors in proportion.", "In our tests the cohesive energies of Th to Cm missed by up to 1 eV per atom.", "A label such as O1 counts that element's sites, in the structure's order.", "Our list of phases has no other structure of this formula, so none was compared.", "A partly filled 5f shell has several states in r²SCAN, and a calculation can end in one that is up to 0.1 eV per atom above the lowest, with another gap and another ranking of the magnetic orders.", "The moments on neptunium are the spins alone, without the orbital moment, which opposes the spin and is usually as large or larger. The real moments on neptunium, and their order, may be quite different, or they may vanish.", "Neptunium has no stable isotope, so this crystal is radioactive.", "With spin–orbit coupling a gap in r²SCAN is usually too narrow, so it needn't be nearer the real one than the gap without.", "r²SCAN can choose the wrong magnetic order, or give one to a crystal that really has none."], "caution": "Some of these results are doubtful; see the notes after them.", "values": {"formation_energy_eV_per_atom": -3.165, "energy_above_hull_meV_per_atom": 21, "cohesive_energy_eV_per_atom": 6.74, "band_gap_eV": 0.93, "gap_is_direct": true, "least_direct_gap_eV": 0.93, "density_g_per_cm3": 7.39, "volume_Å3_per_atom": 18.26, "magnetic_order": "ferromagnetic", "kind_of_order_is_decided_in_this_method": false, "net_moment_μB_per_formula_unit": 8.0, "formation_energy_with_spin_orbit_eV_per_atom": -3.124, "band_gap_with_spin_orbit_eV": 0.75, "dimensions_of_bonding": 3, "is_polar": false, "nearest_neighbours_Å": {"Zr–O": 1.95, "Np–O": 2.57, "Np–Se": 3.02}, "neighbours": {"Np": "4 O at 2.57 Å and 5 Se (4 at 3.02 and 1 at 3.17 Å)", "Zr": "5 O (1 at 1.95 and 4 at 2.09 Å) and 1 Se at 3.11 Å [ZrO₅Se octahedron, uneven bonds, angles 75 to 105°]", "O1": "2 Zr at 1.95 Å (180° apart)", "O2": "2 Zr at 2.09 Å (150° apart) and 2 Np at 2.57 Å", "Se": "5 Np (4 at 3.02 and 1 at 3.17 Å) and 1 Zr at 3.11 Å"}, "shortest_distances_of_other_pairs_Å": {"Np–Zr": 3.57, "Zr–Zr": 3.91}, "lowest_mixture_of_other_formulas": [{"formula": "ZrO2", "space_group": "P2_1/c", "share_of_atoms": 0.545, "formation_energy_eV_per_atom": -3.742, "structure_is_from": "the Materials Project"}, {"formula": "Np2Se3", "space_group": "Pnma", "share_of_atoms": 0.227, "formation_energy_eV_per_atom": -1.964, "structure_is_by_analogy": true}, {"formula": "Np2O2Se", "space_group": "P-3m1", "share_of_atoms": 0.227, "formation_energy_eV_per_atom": -3.071, "structure_is_by_analogy": true}], "energy_above_that_mixture_meV_per_atom": 21}, "structure": {"cell": {"a": 4.039, "c": 24.627}, "sites": [["Np", "4e", 0, 0, 0.334], ["Zr", "4e", 0, 0, 0.0793], ["O", "2a", 0, 0, 0], ["O", "8g", 0, 0.5, 0.1013], ["Se", "4e", 0, 0, 0.2055]], "relaxed_in": "r²SCAN", "before_relaxation": {"source": "a calculated one from the Alexandria database", "space_group": "I4/mmm", "cell": {"a": 4.039, "c": 24.636}, "sites": [["Np", "4e", 0, 0, 0.3322], ["Zr", "4e", 0, 0, 0.0805], ["O", "2a", 0, 0, 0], ["O", "8g", 0, 0.5, 0.104], ["Se", "4e", 0, 0, 0.207]]}}, "notes_on_the_results": {"notes": ["Opposed spins lay about as low or lower in the rougher runs, and that order may not have been relaxed in the structure by which parallel spins then gained, so the kind of order isn't decided.", "Through its 4 O and 5 Se, Np shares faces with 4 Np and 4 Zr, edges with 4 Np, and corners with 4 Np and 1 Zr. Through its 5 O and 1 Se, Zr shares faces with 4 Np, and corners with 1 Np and 5 Zr (Zr–O–Zr 150 to 180°).", "The formation energy is relative to α-Np, ω-Zr (lower in r²SCAN than its usual form), O₂ molecules and trigonal Se.", "A distortion to a lower symmetry strains the crystal by up to 0.4% and shifts atoms by up to 0.03 Å, which is averaged out in the structure that is given. Before that averaging, Np has 4 O (1 at 2.54, 2 at 2.57 and 1 at 2.61 Å).", "The band gap is direct, at a point near k = (0.08, 0, 0.13). Both edges of the gap belong to the majority spin. r²SCAN puts the filled 5f levels of neptunium too high and the empty ones too low, so the real gap may be much wider than r²SCAN's, as it was by 1.5 to 2 eV in our tests of three dioxides. Here k is in the reciprocal axes of the conventional cell."]}, "run_times": {"relaxation_and_ground_state": ["The learned potential PET-OMat, first guess at the structure, which DFT may not use (11 atoms): 13 s on 4 vCPUs (AMD EPYC).", "r²SCAN single point, 9 runs (spin-polarised): from 29 s (11 atoms, 128 k-points, light settings) to 51 s (11 atoms, 200 k-points, light settings) on 4 vCPUs, summing to 6.4 min.", "r²SCAN single point, 11 runs (spin-polarised): from 20 s (22 atoms, 64 k-points, light settings) to 3.9 min (22 atoms, 120 k-points) on 16 vCPUs (Intel Xeon), summing to 19 min.", "r²SCAN relaxation, 2 runs (spin-polarised): 73 s (11 atoms, 200 k-points, 6 steps) and 2.6 min (22 atoms, 60 k-points, 8 steps) on 16 vCPUs (Intel Xeon).", "r²SCAN single point with band energies, 3 runs (11 atoms, 200 k-points, spin-polarised): from 47 s (bands at 205 k-points) to 60 s (bands at 30 k-points) on 16 vCPUs (Intel Xeon), summing to 2.7 min.", "r²SCAN single point with band energies (11 atoms, 54 k-points, bands at 16 k-points, spin-polarised): 84 s on 4 vCPUs (Intel Xeon).", "r²SCAN+SOC single point with band energies, 2 runs (11 atoms, 54 k-points): 3.4 min (bands at 16 k-points) and 8.1 min (with a search for the band edges over many further k-points) on 16 vCPUs (Intel Xeon).", "Together these used 10 vCPU-hours."]}}